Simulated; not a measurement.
{"formula": "Co3Al2Si3O12", "space_group": "Ia-3d", "property": "relaxed structure and ground state", "method": {"name": "revPBE+D3", "program": "dft", "in_general": "The crystal is relaxed with density functional theory in a plane-wave PAW code, using revPBE+D3, with spin. That is revPBE, a GGA functional, with the D3(BJ) correction for dispersion forces. DFT starts from a learned potential's guess (PET-MAD or PET-OMat) where that lies near the starting structure, and from the starting structure too where the guess goes far. A few collinear magnetic orders are tried wherever a moment survives, and the relaxation keeps the starting symmetry unless such an order lowers it. All this is at 0 K, for perfectly ordered crystals, without zero-point energy, spin–orbit coupling or a Hubbard U."}, "caution": "Some of these results are doubtful; see the notes after them.", "values": {"volume_Å3_per_atom": 9.44, "density_g_per_cm3": 4.46, "formation_energy_eV_per_atom": -2.127, "band_gap_eV": 1.19, "least_direct_gap_eV": 1.19, "magnetic_order": "antiferromagnetic", "net_spin_moment_μB_per_formula_unit": 0.0, "largest_atomic_spin_moment_μB": 2.56}, "structure": {"cell": {"a": 11.472}, "sites": [["Co", "24c", 0.125, 0, 0.25], ["Al", "16a", 0, 0, 0], ["Si", "24d", 0.375, 0, 0.25], ["O", "96h", 0.0337, 0.0528, 0.6526]], "relaxed_in": "revPBE+D3", "starting_structure": "a measured one from the Crystallography Open Database", "before_relaxation": {"space_group": "Ia-3d", "cell": {"a": 11.46}, "sites": [["Co", "24c", 0.125, 0, 0.25], ["Al", "16a", 0, 0, 0], ["Si", "24d", 0.375, 0, 0.25], ["O", "96h", 0.0336, 0.0512, 0.6529]]}}, "measured": ["Measured at an unlisted temperature: a = 11.460 Å (Ross et al., American Mineralogist 81, 61, 1996; COD 9001715). The relaxed volume is 0.3% larger. In the measured cell, the relaxed fractional coordinates put every atom within 0.02 Å of its measured place."], "notes_on_the_results": {"notes": ["Relaxed Co₃Al₂Si₃O₁₂: space group Ia-3d, 80 atoms in the primitive cell, 9.44 Å³ per atom, 4.46 g/cm³", "Neighbours: Co has 8 O (4 at 2.22 and 4 at 2.32 Å). Al has 6 O at 1.89 Å [AlO₆ octahedron]. Si has 4 O at 1.65 Å [SiO₄ tetrahedron, angles 101 to 114°]. O has 1 Si at 1.65 Å, 1 Al at 1.89 Å (Si–O–Al 130°) and 2 Co at 2.22 and 2.32 Å. The shortest Co–Si distance is 2.87 Å, Co–Al 3.21 Å, Al–Si 3.21 Å, Co–Co 3.51 Å and Si–Si 3.51 Å.", "Formation energy: −2.127 eV per atom, from ferromagnetic hcp Co (space group P6_3/mmc), fcc Al (space group Fm-3m), Si (space group Fd-3m) and O₂ molecules.", "D3's coefficients for Co aren't steady in this crystal. As its lengths go from 85% to 102%, their change moves D3's energy by 37 meV per atom, by the program s-dftd3. In our tests of HSE06+D3, crystals in which it moved by over 8 meV per atom typically came out 2% larger in volume than in r²SCAN+rVV10, and others 3% smaller. So this cell and its energy may be false.", "Magnetism: antiferromagnetic, with no net moment. Spins are parallel out to 3.51 Å, and opposed in all of the Co–Co pairs at 5.37 Å and in all at 5.74 Å. The moments within atomic spheres, whose radii are about 0.4 of each atom's shortest bond and so grow with it, are Co ±2.56, O ±0.06 μB.", "This is the lowest state found from 22 collinear starts. On the structure relaxed from parallel spins, rougher runs with fewer k-points give the states these energies in meV per Co, by the share of Co–Co pairs that are opposed: this order (none at 3.51 Å, all at 5.37 Å and half at 6.41 Å), −4.6; half at 3.51 Å, half at 5.37 Å and all at 6.41 Å, −1.0; 1/3 at 3.51 Å, 2/3 at 5.37 Å and half at 6.41 Å, −0.9; 1/4 at 3.51 Å, half at 5.37 Å and half at 6.41 Å, −0.7; parallel, 0. With the full k-points, and relaxed only where that promised a gain, this state lies 4.6 meV per Co below parallel spins. Relaxing this order promised next to no gain, so its structure is the one to which the parallel start relaxed. The list leaves out further states, from +0.2 up.", "Band gap (revPBE+D3): 1.19 eV, direct, at H."], "on_the_method": {"caveats": ["D3's coefficients for Co aren't steady in this crystal. As its lengths go from 85% to 102%, their change moves D3's energy by 37 meV per atom, by the program s-dftd3. In our tests of HSE06+D3, crystals in which it moved by over 8 meV per atom typically came out 2% larger in volume than in r²SCAN+rVV10, and others 3% smaller. So this cell and its energy may be false.", "D3's coefficients change steeply with this crystal's size, which may have given it a false cell, energy, modulus or magnetic order."]}}, "run_times": {"this_calculation": ["The learned potential PET-OMat, first guess at the structure, which DFT may not use (80 atoms): 12 s on 4 vCPUs (Intel Xeon).", "revPBE+D3 single point, 10 runs (spin-polarised): from 11 s (80 atoms, 2×2×2 k-mesh, light settings) to 72 s (160 atoms, 4 k-points, light settings) on 16 vCPUs, summing to 4.1 min.", "revPBE+D3 single point, 15 runs (80 atoms, 2×2×2 k-mesh, light settings): from 20 s to 46 s (spin-polarised) on 4 vCPUs, summing to 9.1 min.", "revPBE+D3 relaxation (80 atoms, 3×3×3 k-mesh, spin-polarised, 6 steps): 56 s on 16 vCPUs (Intel Xeon).", "revPBE+D3 single point with band energies, 3 runs (80 atoms, 4×4×4 k-mesh, spin-polarised): from 41 s (bands at 11 k-points) to 1.7 min (bands at 23 k-points) on 16 vCPUs, summing to 3.5 min.", "s-dftd3, D3 dispersion energies at several volumes (80 atoms): 1 s on 4 vCPUs (AMD EPYC).", "Together these used 2.9 vCPU-hours."]}}